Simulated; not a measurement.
{"formula": "BaFeSi4O10", "space_group": "P4/ncc", "property": "relaxed structure and ground state", "method": {"name": "r²SCAN0", "program": "dft", "in_general": "The crystal is relaxed with density functional theory in a plane-wave PAW code, using r²SCAN0, a hybrid of r²SCAN with a quarter of exact exchange, with spin. DFT starts from a learned potential's guess (PET-MAD or PET-OMat) where that lies near the starting structure, and from the starting structure too where the guess goes far. A few collinear magnetic orders are tried wherever a moment survives, and the relaxation keeps the starting symmetry unless such an order lowers it. All this is at 0 K, for perfectly ordered crystals, without zero-point energy, spin–orbit coupling, a Hubbard U or long-range dispersion forces. Here r²SCAN relaxes each crystal first and searches its magnetic orders. r²SCAN0 then relaxes it again on a coarser k-mesh, and its energy is corrected to the usual mesh by the change that r²SCAN shows between the two. In HSE06, where we tested it, that leaves an error of about 2 meV per atom in an insulator, and up to 20 in a metal. Where both functionals give a crystal no moments and a gap of over 0.15 eV, and r²SCAN shows that the coarser mesh displaces its structure, that is corrected in the same way."}, "values": {"volume_Å3_per_atom": 14.22, "density_g_per_cm3": 3.4, "formation_energy_eV_per_atom": -3.028, "band_gap_eV": 5.32, "least_direct_gap_eV": 5.32, "magnetic_order": "antiferromagnetic", "net_spin_moment_μB_per_formula_unit": 0.0, "largest_atomic_spin_moment_μB": 3.51}, "structure": {"origin_choice": 2, "cell": {"a": 7.514, "c": 16.116}, "sites": [["Ba", "4b", 0.75, 0.25, 0], ["Fe", "4c", 0.25, 0.25, 0.0919], ["Si", "16g", 0.0178, 0.0662, 0.3454], ["O", "8f", 0.5284, 0.4716, 0.25], ["O", "16g", 0.0038, 0.221, 0.8627], ["O", "16g", 0.0246, 0.1126, 0.0905]], "relaxed_in": "r²SCAN0", "starting_structure": "a measured one from the Crystallography Open Database", "before_relaxation": {"space_group": "P4/ncc", "origin_choice": 2, "cell": {"a": 7.516, "c": 16.077}, "sites": [["Ba", "4b", 0.75, 0.25, 0], ["Fe", "4c", 0.25, 0.25, 0.092], ["Si", "16g", 0.0191, 0.0646, 0.3452], ["O", "8f", 0.5258, 0.4742, 0.25], ["O", "16g", 0.0025, 0.2223, 0.8623], ["O", "16g", 0.0254, 0.1085, 0.09]]}}, "measured": ["Measured at an unlisted temperature: a = 7.516 Å and c = 16.077 Å (Hazen and Burnham, American Mineralogist 59, 1166, 1974; COD 9000418). The relaxed volume is 0.2% larger. In the measured cell, the relaxed fractional coordinates put every atom within 0.04 Å of its measured place."], "notes_on_the_results": {"notes": ["Relaxed BaFeSi₄O₁₀: space group P4/ncc, 64 atoms in the primitive cell, 14.22 Å³ per atom, 3.40 g/cm³", "Neighbours: Ba has 8 O (4 at 2.73 and 4 at 2.93 Å) [4 more O at 3.52 Å]. Fe has 4 O at 1.98 Å [FeO₄ square]. Si has 4 O at 1.58 to 1.63 Å [SiO₄ tetrahedron, angles 106 to 115°]. O1 has 2 Si at 1.60 Å (177° apart). O2 has 2 Si at 1.62 and 1.63 Å (151° apart) and 1 Ba at 2.93 Å. O3 has 1 Si at 1.58 Å, 1 Fe at 1.98 Å (Si–O–Fe 133°) and 1 Ba at 2.73 Å. The shortest Si–Si distance is 3.15 Å, Fe–Si 3.27 Å and Ba–Si 3.49 Å.", "Formation energy: −3.028 eV per atom, from bcc Ba (space group Im-3m), ferromagnetic bcc Fe (space group Im-3m), Si (space group Fd-3m) and O₂ molecules.", "Magnetism: undecided, since r²SCAN0 can't rank its best parallel and opposed orders. The results here are for the one that is antiferromagnetic, with no net moment. Spins are parallel out to 6.08 Å, and opposed in all of the Fe–Fe pairs at 7.36 Å and in none at 7.51 Å. The spins form (001) layers 3.0 to 5.1 Å apart, two up and two down. The moments within atomic spheres, whose radii are about 0.4 of each atom's shortest bond and so grow with it, are Fe ±3.51, O3 ±0.04 μB. With these spins parallel, the net moment is 4.00 μB per formula unit, which counts the spin outside the spheres too. r²SCAN searched the magnetic orders from six collinear starts, and its best with opposed spins was then relaxed in r²SCAN0, as were parallel spins. In r²SCAN0 it lies 0.1 meV per Fe below them, which is too little to rank them. The order that can't be ranked against this one has a net moment. In r²SCAN itself, the best order with opposed spins lies 0.2 meV per Fe below parallel spins.", "r²SCAN had relaxed the crystal to 14.37 Å³ per atom.", "Band gap (r²SCAN0): 5.32 eV, direct, at Γ. The valence bands are as high at A, to within 0.01 eV. On this structure r²SCAN's gap is 2.08 eV, and direct, at a point near k = (0.38, 0.21, 0.25). Here k is in the reciprocal axes of the conventional cell."]}, "run_times": {"this_calculation": ["The learned potential PET-OMat, first guess at the structure, which DFT may not use (64 atoms): 10 s on 4 vCPUs (AMD EPYC).", "r²SCAN single point, 11 runs (64 atoms, spin-polarised): from 11 s (8 k-points, light settings) to 62 s (75 k-points) on 16 vCPUs (AMD EPYC), summing to 4.8 min.", "r²SCAN single point, 3 runs (64 atoms): from 14 s (8 k-points, light settings) to 33 s (4 k-points, spin-polarised) on 4 vCPUs (AMD EPYC), summing to 80 s.", "r²SCAN relaxation (64 atoms, 18 k-points, spin-polarised, 6 steps): 29 s on 16 vCPUs (AMD EPYC).", "r²SCAN0 single point, 2 runs (64 atoms, 4 k-points, spin-polarised): 33 to 80 s each on 32 vCPUs (AMD EPYC).", "PBEsol+U single point, 4 runs (64 atoms, 4 k-points, spin-polarised): 17 to 19 s each on 4 vCPUs (AMD EPYC), summing to 72 s.", "PBEsol+U search for the lowest filling of the orbitals, 2 runs (64 atoms, 4 k-points, spin-polarised, light settings): 62 to 94 s each on 16 vCPUs (AMD EPYC).", "r²SCAN0 single point, 2 runs (64 atoms, 4 k-points, spin-polarised): 3.3 to 4.7 min each on 32 vCPUs.", "r²SCAN0 relaxation, 2 runs (64 atoms, 4 k-points, spin-polarised, 6 steps): 77 s to 1.8 min each on 32 vCPUs.", "r²SCAN single point with band energies, 2 runs (64 atoms, 75 k-points, spin-polarised): 47 s (bands at 20 k-points) and 81 s (bands at 19 k-points) on 16 vCPUs (AMD EPYC).", "r²SCAN0 single point with band energies (64 atoms, 8 k-points, bands at 2 k-points, spin-polarised): 3.0 min on 32 vCPUs (AMD EPYC).", "Together these used 11 vCPU-hours."]}}